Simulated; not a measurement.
{"formula": "TaNbCo6", "space_group": "Pmm2", "property": "relaxed structure and formation energy", "method": {"name": "r²SCAN", "program": "dft", "known_error": "On magnetic metals in our tests, it missed measured formation enthalpies by 0.08 eV per atom and volumes by 2% on average. Its competing phases and elements may have used any of our builds. Put on one zero, their energies agreed within 0.13 meV per atom in nine of ten, but about one magnetic run in fifty ended in another state."}, "notes": ["A learned potential took the relaxation's first steps, and DFT finished it. No distortion of lower symmetry was looked for, except any that an order of spins or orbitals brings, so the crystal may be unstable against one.", "The values with spin–orbit coupling rest on a further run, with no atom moved and the spins started along c. All the others leave it out.", "The hull is built from a list of measured and predicted phases of these elements, in the same method. Most of those were relaxed by a learned potential and then loosely by DFT, which in a few left the potential's cell as it was.", "In our tests the cohesive energies of 22 transition metals missed by 0.4 eV per atom on average, and a compound carries its elements' errors in proportion.", "The states at the Fermi level are averaged over about 0.1 eV.", "A label such as Co1 counts that element's sites, in the structure's order.", "The formation energy is relative to bcc Ta, bcc Nb and ferromagnetic fcc Co (lower in r²SCAN than its usual form).", "Our list of phases has no other structure of this formula, so none was compared.", "r²SCAN puts the magnetic metals Cr, Fe and Co too low in energy beside many of their compounds, so one that has been made can seem unstable, most of all where that element is among its competing phases. In our tests, the formation energies of CoSb, Co₂P, Zr₂Co, HfCo₂, FeGe, FeSi and Cr₃Si lay about 0.1 to 0.2 eV per atom above measured ones, but those of Pt's alloys with Cr or Fe (CrPt₃, FePt, FePt₃ and Fe₃Pt) lay about as far below.", "r²SCAN can give a metal moments that are too large, or that the real one lacks, and can choose the wrong order."], "values": {"formation_energy_eV_per_atom": -0.047, "energy_above_hull_meV_per_atom": 37, "cohesive_energy_eV_per_atom": 5.39, "band_gap_eV": 0.0, "states_at_fermi_level_per_eV_per_atom": 0.73, "unenhanced_sommerfeld_coefficient_mJ_per_K2_per_mol_of_atoms": 1.71, "density_g_per_cm3": 10.49, "volume_Å3_per_atom": 12.42, "magnetic_order": "antiferromagnetic", "kind_of_order_is_decided_in_this_method": true, "net_moment_μB_per_formula_unit": 0.0, "formation_energy_with_spin_orbit_eV_per_atom": -0.049, "band_gap_with_spin_orbit_eV": 0.0, "states_at_fermi_level_with_spin_orbit_per_eV_per_atom": 0.73, "dimensions_of_bonding": 3, "is_polar": true, "nearest_neighbours_Å": {"Co–Co": 2.4, "Nb–Co": 2.54, "Ta–Co": 2.54}, "neighbours": {"Ta": "12 Co at 2.54 to 2.80 Å [anticuboctahedron]", "Nb": "12 Co at 2.54 to 2.81 Å [anticuboctahedron]", "Co1": "8 Co (2 at 2.44, 4 at 2.59 and 2 at 2.85 Å), 2 Ta at 2.54 Å and 2 Nb at 2.56 Å [anticuboctahedron]", "Co2": "8 Co (2 at 2.45, 4 at 2.59 and 2 at 2.84 Å), 2 Nb at 2.54 Å and 2 Ta at 2.55 Å [anticuboctahedron]", "Co3": "8 Co at 2.42 to 2.85 Å, 2 Ta at 2.59 and 2.80 Å and 2 Nb at 2.67 Å [anticuboctahedron]", "Co4": "8 Co at 2.40 to 2.84 Å, 2 Nb at 2.59 and 2.81 Å and 2 Ta at 2.66 Å [anticuboctahedron]"}, "shortest_distances_of_other_pairs_Å": {"Ta–Nb": 3.46}, "lowest_mixture_of_other_formulas": [{"formula": "Co", "share_of_atoms": 0.5}, {"formula": "NbCo", "space_group": "Pm-3m", "share_of_atoms": 0.25, "formation_energy_eV_per_atom": -0.127, "structure_is_from": "the Materials Project"}, {"formula": "TaCo", "space_group": "Pm-3m", "share_of_atoms": 0.25, "formation_energy_eV_per_atom": -0.207, "structure_is_from": "the Materials Project"}], "energy_above_that_mixture_meV_per_atom": 37}, "structure": {"cell": {"a": 4.193, "b": 5.04, "c": 4.702}, "sites": [["Ta", "1a", 0, 0, 0], ["Nb", "1d", 0.5, 0.5, 0.2365], ["Co", "1b", 0, 0.5, 0.9257], ["Co", "1c", 0.5, 0, 0.3099], ["Co", "2g", 0, 0.2601, 0.4748], ["Co", "2h", 0.5, 0.2382, 0.7631]], "relaxed_in": "r²SCAN", "before_relaxation": {"source": "a calculated one from the Open Quantum Materials Database", "space_group": "Pmm2", "cell": {"a": 4.128, "b": 5.149, "c": 4.555}, "sites": [["Ta", "1a", 0, 0, 0], ["Nb", "1d", 0.5, 0.5, 0.3018], ["Co", "1b", 0, 0.5, 0.9557], ["Co", "1c", 0.5, 0, 0.3448], ["Co", "2g", 0, 0.2457, 0.4949], ["Co", "2h", 0.5, 0.2533, 0.8061]]}}, "run_times": {"relaxation_and_ground_state": ["The learned potential PET-OMat, first guess at the structure, which DFT may not use (8 atoms): 10 s on 4 vCPUs (AMD EPYC).", "r²SCAN single point, 2 runs (8 atoms, spin-polarised): 23 s (96 k-points) and 48 s (448 k-points, light settings) on 4 vCPUs (AMD EPYC).", "r²SCAN relaxation, 4 runs: from 13 s (8 atoms, 420 k-points, 6 steps) to 2.1 min (8 atoms, 420 k-points, spin-polarised, 10 steps) on 16 vCPUs, summing to 3.5 min.", "r²SCAN single point, 12 runs (8 atoms, light settings): from 12 s (448 k-points) to 56 s (448 k-points, spin-polarised) on 4 vCPUs, summing to 5.8 min.", "r²SCAN single point, 27 runs (spin-polarised): from 12 s (16 atoms, 252 k-points, light settings) to 1.8 min (16 atoms, 245 k-points, light settings) on 16 vCPUs, summing to 16 min.", "r²SCAN single point with band energies (16 atoms, 448 k-points, bands at 210 k-points, spin-polarised): 96 s on 16 vCPUs (Intel Xeon).", "r²SCAN single point with density of states (16 atoms, 108 k-points, 864-point k-mesh for the density of states, spin-polarised): 48 s on 16 vCPUs (Intel Xeon).", "r²SCAN+SOC single point with density of states (16 atoms, 108 k-points, 864-point k-mesh for the density of states): 87 s on 16 vCPUs (Intel Xeon).", "Together these used 6.8 vCPU-hours."]}}